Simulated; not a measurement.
{"material": "amorphous SiO₂/largely crystalline HfO₂ with an oxide layer of 50% Ba and 50% Ta", "family": "dipole layers between amorphous silica and largely crystalline hafnia", "design": {"dopant": "Ta", "codopant": "Ba", "share": 50}, "added_cations_1e14_per_cm2": {"Ba": 3.63, "Ta": 3.63}, "method": "Learned potentials made this structure. NEP89 quenched the two films, and PET-MAD relaxed them, and then, with every mass set to 25 u, melted the middle of the stack at 5000 K, held it at 3200 K for 4.5 ps, cooled it to 1400 K in 9 ps and then to 100 K, and relaxed it. r²SCAN at 500 eV (PAW, Γ point, dipole correction) then relaxed it for up to 12 steps, towards 0.12 eV/Å. Atoms tagged 0 stayed where the potentials put them, and those tagged 2 moved as one body. The undoped stacks' and crystalline oxides' values were calculated beforehand in the DFT code, with the same PAW files. A threshold shift is the vacuum step of a blank, which is the same stack with a layer of HfO₂, less this stack's.", "check_against_measurements": "This method missed its check: for six elements, differences between mean shifts were 0.32 V off, where 0.25 was allowed and predicting no change gives 0.44. That supports a large change's direction, and not its size. The other quantities are unchecked. No measured shift was compared for Ba.", "limits": "There is no silicon channel, gate metal or fixed charge, and the layer was put at the interface by hand. The potentials have no explicit long-range electrostatics. PET-MAD's energies favour large dipoles more than r²SCAN's do, so it probably exaggerates differences between layers. The slab's free faces can set its gap. The melt's height is fixed by an assumed volume for each oxide, which the added thickness mostly repeats.", "note": "This is one small glass. Its step scatters from glass to glass by 0.6 to 1.2 V, depending on the layer, so only the mean of many is a prediction. A state's shares are as the DFT code divides it among the atoms, and another division would give other shares.", "zero_of_the_shifts": "The blank only adds HfO₂ to HfO₂, which should shift nothing, yet its vacuum step lies 0.26 ± 0.05 V from that of the stack with no layer, for an unknown cause. So the zero of these shifts is unsure by about that much, and those from the blank were mostly more negative than the measured ones.", "threshold_shift_of_all_cells_V": {"mean": -0.731, "standard_error": 0.082, "cells": 128, "mean_from_the_stack_with_no_layer": -0.466}, "r2SCAN": {"vacuum_step_hafnia_less_silica_eV": -1.733, "slab_gap_eV": 3.291, "highest_filled_state_shares": {"O": 0.94, "Si": 0.05, "Hf": 0.0, "Ba": 0.01, "Ta": 0.0}, "lowest_empty_state_shares": {"O": 0.4, "Si": 0.0, "Hf": 0.53, "Ba": 0.0, "Ta": 0.07}, "threshold_shift_V": 0.208, "largest_force_left_eV_per_angstrom": 0.558, "dopants": {"Ba": {"effective_coordination_number": 5.27, "oxygen_bond_angstrom": 2.71, "share_of_its_oxygens_on_Si": 0.75, "share_of_its_oxygens_on_Hf": 0.2}, "Ta": {"effective_coordination_number": 5.08, "oxygen_bond_angstrom": 1.968, "share_of_its_oxygens_on_Si": 0.16, "share_of_its_oxygens_on_Hf": 0.63}}, "Si_O_Si_bridges": 43, "oxygens_on_one_Si": 10, "O_O_bonds": 0}, "structure_from_the_learned_potentials": {"cell_angstrom": [10.5, 10.5, 30.0], "elements": "O Si Si O O O Si O O O O Si O Si Si O Si Si O O O Si Si O O O O O O O O O Si O O O Si Si O O O Si O O O O Si O Si O Si O O O O Si O O Si Si O O Si Si O O Si O Si O O O Hf O O Hf O O Hf O O O Hf Hf Hf O O Hf O O Hf O O Hf O O O Hf O O O O O O Hf Hf O O O O O O O O O O O Hf Hf O O O O O O Hf Hf O O Hf O O Hf Hf Hf O O O O Hf O Hf Hf Hf O Ba O O Ba O Ta O O Ba Ta Ba O O Ta O O O Ta O O O", "tags": "1101111001111010111110111011011110010100000000110000011001111100100100001221221122211221221112221111111221112112122212211121221222112222211112211111111111111111111111", "positions_angstrom": [[1.704, 2.843, 9.819], [1.623, 8.071, 9.568], [0.545, 3.571, 8.964], [0.8, 2.581, 12.211], [10.207, 4.464, 10.054], [8.622, 3.093, 12.055], [4.712, 2.104, 11.64], [4.433, 6.752, 5.377], [5.133, 9.379, 5.873], [7.441, 0.548, 9.712], [4.838, 5.446, 9.613], [8.791, 7.601, 11.187], [9.609, 0.892, 13.191], [8.955, 9.348, 7.014], [3.852, 1.523, 15.791], [5.259, 4.156, 5.433], [0.334, 5.775, 10.806], [7.181, 8.403, 13.756], [1.664, 5.034, 11.497], [4.98, 1.688, 10.095], [6.832, 5.162, 12.457], [8.358, 6.497, 8.268], [5.07, 9.78, 12.282], [6.096, 2.691, 12.209], [3.448, 3.14, 11.782], [4.256, 7.725, 7.815], [8.419, 6.704, 9.887], [9.976, 6.656, 11.881], [6.817, 6.023, 8.191], [4.041, 8.68, 12.709], [7.682, 7.768, 12.347], [6.442, 9.811, 13.257], [5.837, 0.386, 9.599], [9.848, 2.943, 7.99], [9.446, 10.3, 8.228], [3.768, 9.036, 20.634], [4.066, 5.213, 5.811], [1.898, 3.396, 11.353], [5.896, 3.523, 7.844], [5.955, 1.586, 5.918], [10.474, 4.151, 5.701], [6.244, 3.152, 6.298], [1.408, 8.662, 8.051], [2.59, 8.597, 5.81], [10.284, 9.016, 6.088], [8.441, 7.936, 7.588], [7.193, 3.859, 11.691], [9.099, 9.109, 10.636], [6.064, 0.06, 6.532], [7.864, 3.404, 6.111], [1.165, 8.214, 6.518], [2.559, 4.74, 5.364], [1.379, 4.453, 7.867], [9.809, 1.185, 10.526], [4.354, 0.764, 12.479], [1.242, 4.994, 6.315], [0.971, 6.608, 6.347], [2.888, 6.964, 9.688], [9.776, 1.92, 12.002], [8.973, 0.004, 9.782], [5.484, 9.704, 10.678], [7.021, 4.024, 10.061], [9.262, 3.897, 6.776], [3.867, 6.323, 8.604], [1.622, 9.1, 10.738], [5.434, 0.229, 8.032], [4.122, 8.143, 6.217], [0.511, 6.852, 9.616], [6.134, 4.733, 8.905], [9.126, 5.378, 7.417], [7.634, 10.082, 6.375], [3.843, 5.244, 7.41], [3.45, 2.427, 19.287], [5.521, 7.662, 22.82], [5.52, 10.385, 22.626], [7.521, 2.421, 19.193], [9.021, 7.662, 22.818], [7.273, 5.176, 24.581], [0.269, 7.527, 19.091], [5.374, 3.334, 18.999], [9.023, 10.385, 22.626], [0.27, 2.735, 24.631], [9.021, 3.883, 24.208], [8.917, 4.968, 20.523], [5.499, 3.666, 16.876], [3.77, 5.176, 24.581], [9.019, 2.411, 22.818], [3.755, 7.607, 19.121], [3.77, 7.984, 24.633], [7.27, 2.734, 24.636], [9.095, 10.188, 20.528], [9.269, 3.448, 19.393], [4.568, 0.091, 16.242], [9.022, 9.132, 24.21], [0.272, 7.984, 24.632], [0.272, 10.426, 24.583], [10.276, 7.535, 16.991], [2.127, 5.054, 20.484], [9.053, 8.9, 18.783], [3.724, 6.351, 20.875], [7.272, 6.282, 21.022], [7.337, 9.014, 20.75], [0.28, 0.87, 21.021], [0.27, 5.176, 24.581], [2.022, 3.882, 24.207], [7.295, 7.518, 19.342], [3.743, 3.804, 20.822], [7.184, 3.809, 20.687], [7.271, 10.425, 24.583], [10.214, 10.315, 16.641], [7.422, 10.352, 16.547], [9.023, 5.136, 22.623], [3.758, 1.045, 20.798], [2.022, 10.385, 22.626], [5.522, 5.136, 22.625], [5.522, 2.411, 22.82], [7.289, 1.055, 20.903], [5.522, 3.882, 24.208], [7.27, 6.547, 23.107], [0.158, 2.633, 16.792], [2.011, 6.292, 18.85], [0.294, 6.02, 20.866], [2.022, 2.41, 22.818], [8.968, 6.336, 19.054], [3.771, 2.735, 24.634], [3.771, 1.296, 23.109], [5.483, 4.874, 20.508], [7.272, 7.984, 24.635], [2.02, 5.136, 22.625], [2.021, 9.132, 24.209], [1.852, 3.6, 19.158], [1.991, 8.745, 18.872], [0.27, 6.546, 23.107], [5.522, 9.132, 24.21], [0.27, 1.296, 23.108], [2.021, 7.662, 22.816], [3.771, 10.426, 24.584], [3.63, 2.416, 17.212], [4.144, 5.234, 17.172], [1.94, 10.102, 20.468], [0.229, 8.85, 20.675], [7.27, 1.296, 23.109], [3.77, 6.547, 23.107], [5.579, 10.194, 20.534], [6.277, 5.148, 15.806], [1.757, 4.704, 16.602], [6.051, 7.558, 14.542], [4.474, 8.029, 17.051], [4.49, 6.208, 12.286], [7.286, 2.843, 17.266], [0.164, 1.208, 17.827], [7.214, 7.996, 17.245], [5.838, 0.628, 18.671], [7.658, 1.748, 14.647], [4.947, 6.503, 15.853], [1.687, 10.16, 13.092], [3.57, 6.111, 14.745], [5.116, 2.45, 15.273], [5.836, 9.707, 17.284], [1.834, 0.923, 18.794], [9.074, 0.982, 18.876], [5.612, 6.299, 19.101], [8.935, 8.795, 16.64], [2.562, 1.32, 14.94], [5.57, 8.773, 19.049], [8.466, 8.631, 14.769]]}, "structure_after_r2SCAN": {"cell_angstrom": [10.5, 10.5, 30.0], "elements": "O Si Si O O O Si O O O O Si O Si Si O Si Si O O O Si Si O O O O O O O O O Si O O O Si Si O O O Si O O O O Si O Si O Si O O O O Si O O Si Si O O Si Si O O Si O Si O O O Hf O O Hf O O Hf O O O Hf Hf Hf O O Hf O O Hf O O Hf O O O Hf O O O O O O Hf Hf O O O O O O O O O O O Hf Hf O O O O O O Hf Hf O O Hf O O Hf Hf Hf O O O O Hf O Hf Hf Hf O Ba O O Ba O Ta O O Ba Ta Ba O O Ta O O O Ta O O O", "tags": "1101111001111010111110111011011110010100000000110000011001111100100100001221221122211221221112221111111221112112122212211121221222112222211112211111111111111111111111", "positions_angstrom": [[1.673, 2.832, 9.843], [1.603, 8.055, 9.548], [0.545, 3.571, 8.964], [0.733, 2.644, 12.248], [10.188, 4.468, 10.042], [8.579, 3.098, 12.048], [4.654, 2.099, 11.637], [4.433, 6.752, 5.377], [5.133, 9.379, 5.873], [7.404, 0.515, 9.74], [4.83, 5.434, 9.593], [8.731, 7.6, 11.18], [9.558, 0.89, 13.177], [8.955, 9.348, 7.014], [3.584, 1.21, 15.562], [5.259, 4.156, 5.433], [0.292, 5.783, 10.801], [6.98, 8.284, 13.686], [1.616, 5.048, 11.511], [4.939, 1.694, 10.091], [6.756, 5.126, 12.478], [8.358, 6.497, 8.268], [4.904, 9.768, 12.243], [6.054, 2.644, 12.21], [3.405, 3.156, 11.782], [4.256, 7.725, 7.815], [8.408, 6.694, 9.881], [9.936, 6.675, 11.878], [6.817, 6.023, 8.191], [3.843, 8.689, 12.643], [7.543, 7.728, 12.263], [6.252, 9.714, 13.232], [5.795, 0.387, 9.604], [9.848, 2.943, 7.99], [9.446, 10.3, 8.228], [3.263, 8.428, 20.354], [4.066, 5.213, 5.811], [1.855, 3.408, 11.364], [5.896, 3.523, 7.844], [5.955, 1.586, 5.918], [10.474, 4.151, 5.701], [6.244, 3.152, 6.298], [1.408, 8.662, 8.051], [2.59, 8.597, 5.81], [10.284, 9.016, 6.088], [8.441, 7.936, 7.588], [7.135, 3.835, 11.704], [9.07, 9.109, 10.646], [6.064, 0.06, 6.532], [7.864, 3.404, 6.111], [1.165, 8.214, 6.518], [2.559, 4.74, 5.364], [1.379, 4.453, 7.867], [9.785, 1.187, 10.53], [4.241, 0.763, 12.454], [1.242, 4.994, 6.315], [0.971, 6.608, 6.347], [2.871, 6.951, 9.679], [9.725, 1.931, 12.002], [8.949, 0.002, 9.782], [5.371, 9.699, 10.652], [6.99, 4.016, 10.073], [9.262, 3.897, 6.776], [3.867, 6.323, 8.604], [1.582, 9.098, 10.698], [5.434, 0.229, 8.032], [4.122, 8.143, 6.217], [0.492, 6.844, 9.604], [6.134, 4.733, 8.905], [9.126, 5.378, 7.417], [7.634, 10.082, 6.375], [3.843, 5.244, 7.41], [2.972, 1.817, 19.051], [5.016, 7.064, 22.537], [5.015, 9.787, 22.343], [6.904, 1.802, 18.99], [8.516, 7.064, 22.535], [6.768, 4.578, 24.298], [-0.172, 6.991, 18.716], [4.897, 2.827, 18.786], [8.518, 9.787, 22.344], [-0.235, 2.137, 24.348], [8.516, 3.285, 23.925], [8.454, 4.422, 20.219], [5.139, 3.368, 16.735], [3.265, 4.578, 24.298], [8.514, 1.813, 22.535], [3.26, 7.029, 18.791], [3.265, 7.386, 24.35], [6.765, 2.136, 24.354], [8.587, 9.601, 20.273], [8.963, 2.759, 19.2], [4.094, -0.318, 15.898], [8.517, 8.534, 23.927], [-0.234, 7.386, 24.35], [-0.233, 9.829, 24.301], [9.883, 7.343, 16.749], [1.589, 4.461, 20.178], [8.548, 8.329, 18.621], [3.246, 5.758, 20.566], [6.792, 5.719, 20.716], [6.818, 8.431, 20.472], [-0.224, 0.355, 20.662], [-0.235, 4.579, 24.298], [1.516, 3.284, 23.925], [6.818, 6.997, 19.003], [3.218, 3.253, 20.486], [6.752, 3.261, 20.387], [6.766, 9.827, 24.3], [9.739, 10.2, 16.939], [6.9, 10.086, 16.4], [8.518, 4.538, 22.341], [3.311, 0.469, 20.576], [1.517, 9.787, 22.343], [5.016, 4.538, 22.342], [5.016, 1.813, 22.538], [6.683, 0.477, 20.708], [5.016, 3.285, 23.925], [6.765, 5.949, 22.825], [-0.281, 2.325, 16.72], [1.516, 5.676, 18.57], [-0.213, 5.422, 20.62], [1.516, 1.812, 22.536], [8.495, 5.76, 18.735], [3.266, 2.137, 24.351], [3.266, 0.698, 22.826], [5.002, 4.348, 20.225], [6.766, 7.386, 24.352], [1.515, 4.538, 22.342], [1.516, 8.534, 23.926], [1.158, 2.819, 19.046], [1.557, 8.171, 18.546], [-0.235, 5.948, 22.824], [5.017, 8.534, 23.927], [-0.236, 0.698, 22.825], [1.515, 7.064, 22.534], [3.266, 9.828, 24.302], [3.258, 2.005, 17.005], [3.662, 4.846, 16.741], [1.47, 9.51, 20.155], [-0.212, 8.292, 20.358], [6.765, 0.698, 22.827], [3.265, 5.949, 22.824], [5.056, 9.602, 20.281], [6.032, 4.856, 15.751], [1.548, 3.824, 15.561], [5.828, 7.36, 14.373], [4.013, 7.595, 16.733], [4.479, 6.29, 12.048], [6.915, 2.502, 17.153], [-0.329, 1.355, 18.208], [6.772, 7.73, 17.001], [5.256, 0.16, 18.461], [7.544, 1.508, 14.656], [4.654, 6.14, 15.564], [1.466, 9.953, 13.048], [3.454, 5.698, 14.281], [4.886, 2.13, 15.152], [5.349, 9.266, 17.016], [1.436, 0.397, 18.614], [8.408, 0.44, 18.776], [5.161, 5.711, 18.75], [8.614, 8.736, 16.596], [2.315, 1.411, 14.637], [5.057, 8.242, 18.757], [8.238, 8.582, 14.681]]}, "run_times": ["melt and quench of 2 cells with the learned potential PET-MAD, 64 runs (166 atoms): 1,967 to 9,373 s each on 4 vCPUs (AMD EPYC, Intel Xeon).", "r²SCAN relaxation, 128 runs (166 atoms): 128 to 1,095 s each on 16 vCPUs (AMD EPYC, Intel Xeon).", "HSE06 single point, 4 runs (166 atoms): 546 to 1,048 s each on 16 vCPUs (AMD EPYC, Intel Xeon)."]}